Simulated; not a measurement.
{"formula": "Fr2TlCoF6", "space_group": "Immm", "property": "relaxed structure and formation energy", "method": {"name": "r²SCAN+U (U = 2.3 eV on Co)", "program": "our DFT code", "known_error": "On oxides and halides with a U in our tests, it missed measured formation enthalpies by 0.03 eV per atom and volumes by 1% on average."}, "notes": ["DFT took every step of the relaxation. No distortion of lower symmetry was looked for, except any that an order of spins or orbitals brings, so the crystal may be unstable against one.", "The values with spin–orbit coupling rest on a further run, with no atom moved and the spins started along c. All the others leave it out. In our tests on six compounds, our DFT code and VASP differed by 0.01 eV per atom on average in the coupling's effect on the formation energy.", "The hull is built from a list of measured and predicted phases of these elements, in the same method. Most of those were relaxed by a learned potential and then loosely by DFT, which in a few left the potential's cell as it was.", "The energies of the metals with a U, and of O₂, F₂ and Cl₂, each have a shift that is fitted to measured formation enthalpies.", "In our tests on fluorides of Cr and Co, the method favoured the metal's higher valence by about 0.2 eV per metal atom, which bears on the energy above the hull.", "A label such as F1 counts that element's sites, in the structure's order.", "Our list of phases has no other structure of this formula, so none was compared.", "Nearly all the compounds of Fr from which the hull is built are copies of like elements' compounds, so a missing competing phase is likelier than usual.", "Francium has no stable isotope, so this crystal is radioactive.", "Its gap is called direct or indirect in the zone of the magnetic cell, which is twice as large as the crystal's primitive cell and folds its bands.", "In our tests on five chlorides and bromides, the gap in r²SCAN with a U was up to 1.5 eV too narrow. We have tested no fluoride, whose gap may be several eV too narrow.", "r²SCAN+U can choose the wrong magnetic order, or give one to a crystal that really has none.", "With a U, an order of the d orbitals can distort a crystal far more than it really does."], "caution": "Some of these results are doubtful; see the notes after them.", "structure": {"cell": {"a": 6.512, "b": 6.545, "c": 9.281}, "sites": [["Fr", "4i", 0, 0, 0.2508], ["Tl", "2b", 0, 0.5, 0.5], ["Co", "2d", 0.5, 0, 0.5], ["F", "4j", 0.5, 0, 0.2891], ["F", "8n", 0.2051, 0.2894, 0]], "relaxed_in": "r²SCAN+U (U = 2.3 eV on Co)", "before_relaxation": {"source": "a guess, made by putting other elements into another crystal's structure, with its cell estimated from like compounds, by learned potentials and a fit to DFT's volumes", "space_group": "Fm-3m", "cell": {"a": 9.154}, "sites": [["Fr", "8c", 0.25, 0.25, 0.25], ["Tl", "4a", 0, 0, 0], ["Co", "4b", 0.5, 0.5, 0.5], ["F", "24e", 0.2936, 0, 0]]}}, "values": {"formation_energy_eV_per_atom": -2.503, "energy_above_hull_meV_per_atom": 17, "band_gap_eV": 1.67, "gap_is_direct": false, "least_direct_gap_eV": 1.7, "density_g_per_cm3": 6.91, "volume_Å3_per_atom": 19.78, "magnetic_order": "antiferromagnetic", "kind_of_order_is_decided_in_this_method": true, "net_moment_μB_per_formula_unit": 0.0, "formation_energy_with_spin_orbit_eV_per_atom": -2.484, "band_gap_with_spin_orbit_eV": 1.65, "dimensions_of_bonding": 3, "is_polar": false, "nearest_neighbours_Å": {"Co–F": 1.92, "Tl–F": 2.68, "Fr–F": 3.28}, "neighbours": {"Fr": "12 F (6 at 3.28, 2 at 3.29 and 4 at 3.31 Å) [distorted FrF₁₂ cuboctahedron]", "Tl": "6 F (2 at 2.68 and 4 at 2.70 Å) [TlF₆ octahedron]", "Co": "6 F (4 at 1.92 and 2 at 1.96 Å) [CoF₆ octahedron]", "F1": "1 Co at 1.96 Å, 1 Tl at 2.68 Å (Co–F–Tl 180°) and 4 Fr (2 at 3.28 and 2 at 3.29 Å)", "F2": "1 Co at 1.92 Å, 1 Tl at 2.70 Å (Co–F–Tl 179°) and 4 Fr (2 at 3.28 and 2 at 3.31 Å)"}, "shortest_distances_of_other_pairs_Å": {"Fr–Co": 3.99}, "lowest_mixture_of_other_formulas": [{"formula": "FrCoF3", "space_group": "R-3m", "share_of_atoms": 0.5, "formation_energy_eV_per_atom": -2.607, "structure_is_by_analogy": true}, {"formula": "FrTlF3", "space_group": "Fm-3m", "share_of_atoms": 0.5, "formation_energy_eV_per_atom": -2.433, "structure_is_by_analogy": true}], "energy_above_that_mixture_meV_per_atom": 17}, "notes_on_the_results": {"notes": ["The crystal's structure is within 0.1 Å of space group Fm-3m.", "The crystal's relaxation began in space group Fm-3m with 10 atoms in the primitive cell, and didn't keep that symmetry.", "Through its 6 F, Tl shares corners with 6 Co. Through its 6 F, Co shares corners with 6 Tl. That count leaves out Fr.", "The formation energy is relative to bcc Fr (a calculated form, as the solid has never been made), hcp Tl, Co's fitted energy and F₂'s fitted energy.", "Occupations of the d shells' natural orbitals, out of 1 for each spin, with U = 2.3 eV on Co: Co, majority 1.00 × 3, 0.99 × 2 and minority 1.00, 0.29, 0.25, 0.10 × 2.", "The electrons with a U may settle in several states, and this is the lowest that a search found in this cell. The orbitals with a U have less symmetry than the starting structure, and the atoms were free to follow."]}, "run_times": {"relaxation_and_ground_state": ["Our DFT code, r²SCAN+U single point, 18 runs: from 12 s (20 atoms, 15 k-points, spin-polarised, light settings) to 68 s (10 atoms, 4×4×4 k-mesh, spin-polarised) on 4 vCPUs, summing to 11 min.", "Our DFT code, r²SCAN+U search for the lowest filling of the orbitals, 3 runs (spin-polarised, light settings): from 18 s (20 atoms, 9 k-points) to 2.0 min (10 atoms, 16 k-points) on 4 vCPUs, summing to 4.3 min.", "Our DFT code, r²SCAN+U relaxation, 6 runs (10 atoms): from 19 s (192 k-points, 2 steps) to 14 min (48 k-points, spin-polarised, 15 steps) on 4 vCPUs, summing to 22 min.", "Our DFT code, r²SCAN+U relaxation, 2 runs (spin-polarised): 18 s (10 atoms, 192 k-points, 2 steps) and 62 s (20 atoms, 108 k-points, 4 steps) on 16 vCPUs (AMD EPYC).", "Our DFT code, r²SCAN+U single point with band energies, 3 runs (20 atoms, spin-polarised): from 28 s (108 k-points, bands at 36 k-points) to 70 s (108 k-points, bands at 64 k-points) on 16 vCPUs, summing to 2.1 min.", "Our DFT code, r²SCAN+U+SOC single point with band energies (20 atoms, 18 k-points, bands at 12 k-points): 1.7 min on 16 vCPUs (AMD EPYC).", "Together these used 3.9 vCPU-hours."]}}